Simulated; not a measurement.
{"formula": "AuPS2", "space_group": "Pm", "property": "electronic permittivity and Born charges", "method": {"name": "HSE06 perturbation theory, with the ions held, on the structure from r²SCAN+rVV10", "program": "dft", "known_error": "In our tests of HSE06 on 19 crystals without moments, the electronic permittivity was typically 2% from the measured one, and at worst 35% too low."}, "notes": ["The indices and the reflectance, at normal incidence, hold well below the gap and above the vibrations, and the polarisability is by Clausius and Mossotti's relation. A single permittivity is a mean over directions, and the single index and the reflectance follow from the mean electronic permittivity. The principal indices are listed lowest first, and the birefringence is their spread.", "Tensors have x along a and y in the plane of a and b, and a Born tensor is that of the atom at its site's listed position, with a row for each direction of the field. An element's sites are numbered in the structure's order.", "The structure's stability wasn't tested in HSE06.", "The values leave out spin–orbit coupling."], "caution": "Some of these results are doubtful; see the notes after them.", "values": {"electronic_permittivity": 6.54, "refractive_index": 2.56, "principal_refractive_indices": [2.324, 2.615, 2.716], "birefringence": 0.392, "reflectance_below_the_gap": 0.192, "electronic_polarisability_Å3_per_formula_unit": 13.6, "electronic_permittivity_tensor": [[6.83, 0, 0.1], [0, 7.38, 0], [0.1, 0, 5.41]], "born_charges_e": [{"site": "Au", "mean": 0.25, "tensor": [[0.12, 0, -0.2], [0, 0.52, 0], [0.14, 0, 0.1]]}, {"site": "P", "mean": 2.3, "tensor": [[2.43, 0, 1.0], [0, 2.73, 0], [0.01, 0, 1.75]]}, {"site": "S1", "mean": -1.19, "tensor": [[-1.89, 0, -0.61], [0, -0.66, 0], [-0.5, 0, -1.03]]}, {"site": "S2", "mean": -1.36, "tensor": [[-0.66, 0, -0.19], [0, -2.59, 0], [0.35, 0, -0.82]]}]}, "structure": {"cell": {"a": 5.527, "b": 3.224, "c": 5.314, "beta": 112.23}, "sites": [["Au", "1a", 0, 0, 0], ["P", "1a", 0.3426, 0, 0.866], ["S", "1a", 0.6802, 0, 0.1903], ["S", "1b", 0.3376, 0.5, 0.5914]], "relaxed_in": "r²SCAN+rVV10", "starting_structure": "a calculated one from the Alexandria database"}, "ground_state": {"method": "r²SCAN+rVV10", "program": "dft", "energy_above_hull_meV_per_atom": 23, "magnetic_order": "none"}, "notes_on_the_results": {"notes": ["Light that passes straight through the layers has indices of 2.614 and 2.716, which differ by 0.103.", "Where the gap without exact exchange is narrow or closed, as it is here, HSE06's electronic permittivity can be far off.", "The remaining notes are on the crystal's structure and ground state.", "At its size, the gap in r²SCAN+rVV10 is typically 20 to 40% too narrow, by our tests, and can be under half the real one."]}, "run_times": {"this_property": ["HSE06 single point (4 atoms, 96 k-points): 17 s on 16 vCPUs (Intel Xeon).", "HSE06 DFPT permittivity and Born charges with their ground state (4 atoms, 96 k-points, 768-point k-mesh for the field's response in a reduced basis, 1,400-point k-mesh for the sum of the electric susceptibility, 36-point k-mesh for the exact exchange in that response): 15 min on 16 vCPUs (Intel Xeon).", "Together these used 4.1 vCPU-hours."]}}